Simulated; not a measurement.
{"formula": "Ba2YCu4O8", "space_group": "Cmmm", "property": "the elastic constants, and the bulk, shear and Young's moduli, in HSE06", "method": {"name": "small strains in HSE06, starting from the crystal as relaxed in HSE06", "program": "dft", "run_in": "HSE06", "as_run": ["The DFT code strained the relaxed crystal in HSE06. Its stresses aren't corrected for its coarse k-mesh, since we make no such correction for a magnetic insulator."], "by_quantity": ["bulk modulus: HSE06, Hill's mean"], "in_general": "The crystal is relaxed in HSE06, with D3 dispersion if its ground state is in HSE06+D3 or has layers, chains or molecules, and strained slightly along each independent direction, in its magnetic order. Each cell's atoms are relaxed on a coarse k-mesh, and r²SCAN's change of stress on a fine one corrects for that, except in magnetic, correlated or nearly gapless insulators. The moduli are Hill's means at 0 K. The DFT code relaxes the crystal and each strained cell's atoms, and gives the stresses. Our own scripts combine them and fit the constants."}, "notes": ["The DFT code strained the relaxed crystal in HSE06. Its stresses aren't corrected for its coarse k-mesh, since we make no such correction for a magnetic insulator."], "caution": "Some of these results are doubtful; see the notes after them.", "structure": {"cell": {"a": 3.851, "b": 27.531, "c": 3.859}, "sites": [["Ba", "4i", 0, 0.1323, 0], ["Y", "2a", 0, 0, 0], ["Cu", "4j", 0, 0.2868, 0.5], ["Cu", "4j", 0, 0.4409, 0.5], ["O", "4i", 0, 0.4481, 0], ["O", "4j", 0, 0.0517, 0.5], ["O", "4j", 0, 0.2192, 0.5], ["O", "4j", 0, 0.3525, 0.5]], "relaxed_in": "HSE06", "starting_structure": "a measured one from the Crystallography Open Database"}, "values": {"bulk_modulus_in_HSE06_in_GPa": 112, "shear_modulus_in_HSE06_in_GPa": 34, "Young's_modulus_in_HSE06_in_GPa": 92}, "notes_on_the_results": {"notes": ["Elastic constants in GPa (atoms relaxed under strains of about 1%, x along a and y in the plane of a and b, averaged over magnetic domains): C₁₁ = 276, C₁₂ = 67.8, C₁₃ = 104, C₂₂ = 146, C₂₃ = 48.3, C₃₃ = 204, C₄₄ = 2.7, C₅₅ = 83.9, C₆₆ = 56.7.", "A polycrystal, by Hill's mean: bulk modulus 112 GPa, shear modulus 33.8 GPa, Young's modulus 92.0 GPa, Poisson's ratio 0.36. The crystal is so anisotropic that the mean is only a rough guide, since Reuss's and Voigt's bounds put the shear modulus between 11.8 and 55.7 GPa."]}, "run_times": {"this_calculation": ["HSE06 relaxation in a fixed cell for the elastic constants, 9 runs (30 atoms, 18 k-points, spin-polarised): from 2.5 min (2 steps) to 6.1 min (7 steps) on 16 vCPUs, summing to 35 min."]}}